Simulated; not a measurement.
{"formula": "Ca2SnBi", "space_group": "P4/mmm", "property": "electric field gradients and quadrupole couplings", "method": {"name": "r²SCAN+rVV10", "program": "dft", "known_error": "In our tests on 74 crystals, 83 quadrupole couplings of various elements lay typically 10% from the measured ones, and within 25% four times in five, though small ones can be far off."}, "notes": ["The gradients are for atoms at rest. Vzz is the tensor's principal value of largest size. A coupling is the size of eQVzz/h, for the isotope's tabulated quadrupole moment Q (Stone, IAEA, INDC(NDS)-0833, 2021, and for Bi arXiv:2503.19488). The gradients are calculated with harder PAW data than usual, which can change the gradients at elements other than Bi by about a tenth.", "Spin–orbit coupling is left out, which can move the gradients at and beside Sn and Bi. In our tests it moved some heavy elements' by next to nothing, and Bi's in Bi₂Se₃ by over half."], "caution": "Some of these results are doubtful; see the notes after them.", "structure": {"cell": {"a": 5.113, "c": 4.421}, "sites": [["Ca", "2e", 0, 0.5, 0.5], ["Sn", "1a", 0, 0, 0], ["Bi", "1c", 0.5, 0.5, 0]], "relaxed_in": "r²SCAN+rVV10", "starting_structure": "a calculated one from the Alexandria database"}, "values": {"sites": {"Ca": {"Vzz_1e21_V_per_m2": 1.14, "asymmetry": 0.51, "isotope": "43Ca", "quadrupole_coupling_size_MHz": 1.13, "highest_NQR_line_MHz": 0.235}, "Sn": {"Vzz_1e21_V_per_m2": -26.3, "asymmetry": 0.0}, "Bi": {"Vzz_1e21_V_per_m2": -56.3, "asymmetry": 0.0, "Vzz_axis": "along c", "isotope": "209Bi", "quadrupole_coupling_size_MHz": 575, "highest_NQR_line_MHz": 95.8}}}, "ground_state": {"method": "r²SCAN+rVV10", "program": "dft", "energy_above_hull_meV_per_atom": 100, "magnetic_order": "none"}, "notes_on_the_results": {"notes": ["By Löwdin's projections, Bi's p orbital along the axis of Vzz holds 1.42 electrons, and the two across it 1.15 each on average. These counts move charge from anions to cations, so they compare only between sites with like neighbours, and to about 0.03 electron. In our tests such counts followed large changes of a gradient, but not always those of about 10%.", "At Ca and Sn, a coarser mesh of k-points may change the gradient by up to a quarter, or by 0.04 × 10²¹ V/m² where it is small."]}, "run_times": {"this_property": ["r²SCAN+rVV10 single point with electric field gradients, 2 runs (4 atoms, 800 eV cutoff): 17 s (3,328 k-points) and 31 s (8,704 k-points) on 16 vCPUs (AMD EPYC).", "r²SCAN+rVV10 single point (4 atoms, 1,782 k-points): 21 s on 4 vCPUs (AMD EPYC).", "Together these used 14 vCPU-minutes."]}}